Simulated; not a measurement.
{"material": "amorphous SiO₂/largely crystalline HfO₂ with an oxide layer of 75% Sc and 25% Y", "family": "dipole layers between amorphous silica and largely crystalline hafnia", "design": {"dopant": "Y", "codopant": "Sc", "share": 75}, "added_cations_1e14_per_cm2": {"Sc": 5.44, "Y": 1.81}, "method": "Learned potentials made this structure. NEP89 quenched the two films, and PET-MAD relaxed them, and then, with every mass set to 25 u, melted the middle of the stack at 5000 K, held it at 3200 K for 4.5 ps, cooled it to 1400 K in 9 ps and then to 100 K, and relaxed it. r²SCAN at 500 eV (PAW, Γ point, dipole correction) then relaxed it for up to 12 steps, towards 0.12 eV/Å. Atoms tagged 0 stayed where the potentials put them, and those tagged 2 moved as one body. The undoped stacks' and crystalline oxides' values were calculated beforehand in the DFT code, with the same PAW files. A threshold shift is the vacuum step of a blank, which is the same stack with a layer of HfO₂, less this stack's.", "check_against_measurements": "This method missed its check: for six elements, differences between mean shifts were 0.32 V off, where 0.25 was allowed and predicting no change gives 0.44. That supports a large change's direction, and not its size. The other quantities are unchecked. Measured with Sc alone, in other stacks: −0.05 V for a whole film of its oxide, with fixed charge taken out (Adachi et al., ECS Transactions 11(4), 157, 2007). Measured with Y alone, in other stacks: −0.14 V for 0.1 nm of its oxide, and −0.22 V for 0.7 nm (Zheng et al., IEEE Transactions on Electron Devices, 2022).", "limits": "There is no silicon channel, gate metal or fixed charge, and the layer was put at the interface by hand. The potentials have no explicit long-range electrostatics. PET-MAD's energies favour large dipoles more than r²SCAN's do, so it probably exaggerates differences between layers. The slab's free faces can set its gap. The melt's height is fixed by an assumed volume for each oxide, which the added thickness mostly repeats.", "note": "This is one small glass. Its step scatters from glass to glass by 0.6 to 1.2 V, depending on the layer, so only the mean of many is a prediction. A state's shares are as the DFT code divides it among the atoms, and another division would give other shares.", "zero_of_the_shifts": "The blank only adds HfO₂ to HfO₂, which should shift nothing, yet its vacuum step lies 0.26 ± 0.05 V from that of the stack with no layer, for an unknown cause. So the zero of these shifts is unsure by about that much, and those from the blank were mostly more negative than the measured ones. This layer's mean shift is negative from the blank and positive from the stack with no layer, so the calculation doesn't show which way it moves a threshold.", "threshold_shift_of_all_cells_V": {"mean": -0.136, "standard_error": 0.066, "cells": 128, "mean_from_the_stack_with_no_layer": 0.129}, "r2SCAN": {"vacuum_step_hafnia_less_silica_eV": 0.025, "slab_gap_eV": 3.826, "highest_filled_state_shares": {"Si": 0.0, "O": 0.96, "Hf": 0.04, "Y": 0.0, "Sc": 0.0}, "lowest_empty_state_shares": {"Si": 0.07, "O": 0.35, "Hf": 0.02, "Y": 0.0, "Sc": 0.55}, "threshold_shift_V": -1.943, "largest_force_left_eV_per_angstrom": 0.088, "dopants": {"Sc": {"effective_coordination_number": 4.94, "oxygen_bond_angstrom": 2.071, "share_of_its_oxygens_on_Si": 0.38, "share_of_its_oxygens_on_Hf": 0.65}, "Y": {"effective_coordination_number": 6.36, "oxygen_bond_angstrom": 2.311, "share_of_its_oxygens_on_Si": 0.27, "share_of_its_oxygens_on_Hf": 0.73}}, "Si_O_Si_bridges": 43, "oxygens_on_one_Si": 10, "O_O_bonds": 0}, "structure_from_the_learned_potentials": {"cell_angstrom": [10.5, 10.5, 28.0], "elements": "Si Si O O Si O Si O O O O O Si O O O Si O O O O Si O O Si O O O O O Si O O O O O O Si O O Si O O O Si O O O O O O Si O Si O O O Si O Si Si O Si Si Si Si Si O Si O Si O O O O Hf O Hf O O Hf O O Hf Hf Hf O Hf Hf O Hf O O O O O O O O Hf Hf O O O Hf Hf O Hf O O O O O Hf O O Hf Hf O O O Hf O O O O O Hf O O O Hf Hf O O O O Hf Hf Hf O O O O O O Y O Sc O Sc O O O Sc Sc Y O O Sc O O O Sc", "tags": "11101100101010010100111100111001100011101110011100100000011110100000011022212222111112112111122221212221221222112112221111211121112221221121212111111111111111111111", "positions_angstrom": [[10.164, 6.381, 11.137], [1.877, 5.437, 9.741], [9.691, 7.303, 9.847], [8.092, 8.083, 7.521], [0.306, 3.171, 8.719], [6.456, 5.602, 13.008], [3.524, 4.917, 7.547], [3.116, 3.634, 6.602], [1.661, 9.706, 10.232], [4.098, 6.416, 5.055], [4.769, 2.618, 12.065], [0.769, 2.7, 5.626], [0.426, 7.658, 13.904], [2.774, 8.664, 6.025], [2.64, 6.227, 7.188], [7.919, 1.492, 9.259], [5.498, 5.743, 5.687], [0.788, 4.729, 8.742], [1.29, 6.825, 5.099], [4.812, 10.078, 5.619], [4.167, 8.734, 9.91], [4.904, 2.791, 13.726], [0.927, 5.33, 11.089], [3.402, 0.812, 10.568], [6.309, 0.128, 5.813], [5.06, 5.32, 7.194], [3.355, 8.769, 12.209], [2.268, 7.006, 9.985], [3.254, 4.727, 9.163], [6.863, 2.955, 7.256], [2.055, 2.389, 6.582], [5.458, 1.793, 9.506], [9.562, 7.551, 14.792], [10.346, 6.828, 7.44], [1.585, 2.335, 8.14], [8.13, 5.674, 8.534], [8.373, 2.28, 12.005], [4.907, 9.333, 12.759], [5.427, 0.127, 11.907], [6.619, 6.899, 5.631], [8.483, 2.464, 10.425], [10.085, 2.727, 10.09], [4.248, 6.453, 11.56], [3.594, 10.123, 8.054], [2.75, 7.057, 5.794], [6.542, 6.374, 10.49], [6.469, 2.998, 14.025], [1.173, 9.117, 13.812], [6.418, 1.572, 5.054], [9.166, 7.465, 5.199], [7.408, 3.766, 10.209], [3.431, 10.082, 6.448], [10.021, 4.987, 5.689], [7.791, 7.989, 5.914], [2.642, 0.963, 6.084], [6.151, 4.342, 5.08], [6.517, 0.387, 7.398], [3.439, 7.68, 10.884], [10.452, 7.326, 12.384], [3.109, 9.986, 9.59], [4.867, 1.397, 11.0], [9.66, 3.036, 7.609], [7.679, 5.334, 10.055], [9.029, 7.041, 8.36], [10.364, 6.546, 5.829], [6.956, 3.012, 5.623], [6.589, 1.735, 8.284], [8.534, 3.008, 5.227], [9.867, 3.431, 6.034], [8.828, 5.442, 11.293], [5.833, 6.609, 11.959], [7.341, 9.453, 5.361], [5.975, 7.27, 22.94], [8.367, 9.018, 20.933], [3.167, 0.269, 22.887], [2.511, 2.05, 15.179], [5.646, 2.019, 21.129], [9.784, 0.266, 21.418], [5.974, 0.27, 22.94], [3.118, 9.02, 20.931], [0.318, 7.194, 17.806], [9.514, 8.871, 17.331], [1.93, 1.399, 13.378], [2.832, 1.869, 18.796], [0.374, 3.771, 17.439], [7.119, 9.018, 22.517], [1.772, 7.293, 19.184], [0.601, 10.494, 17.002], [4.533, 7.269, 21.413], [4.304, 8.954, 17.102], [3.076, 8.995, 18.807], [1.298, 1.911, 17.212], [7.01, 3.71, 19.084], [5.646, 5.518, 21.128], [3.117, 2.02, 20.931], [0.725, 0.266, 22.943], [3.117, 5.522, 20.931], [7.017, 7.705, 15.936], [8.415, 3.77, 22.892], [8.082, 5.436, 18.818], [1.871, 5.516, 22.518], [5.974, 3.77, 22.942], [0.396, 9.018, 21.13], [1.671, 6.844, 14.582], [7.12, 5.518, 22.518], [1.87, 2.017, 22.518], [9.508, 7.198, 19.341], [7.12, 2.018, 22.518], [0.725, 3.767, 22.946], [3.166, 3.769, 22.886], [3.806, 3.861, 14.329], [7.028, 0.044, 18.29], [8.367, 2.02, 20.934], [5.45, 7.046, 17.147], [7.1, 0.103, 15.206], [3.167, 7.27, 22.889], [9.783, 7.267, 21.418], [4.534, 3.77, 21.414], [4.093, 6.997, 15.489], [1.764, 3.705, 18.92], [9.586, 3.947, 19.238], [2.928, 5.456, 18.863], [0.395, 5.517, 21.131], [2.332, 0.098, 15.836], [3.944, 2.185, 17.139], [4.326, 7.172, 19.112], [0.394, 2.017, 21.133], [8.068, 1.94, 18.688], [4.158, 5.258, 17.223], [4.199, 0.261, 19.274], [0.727, 7.267, 22.943], [1.872, 9.016, 22.517], [9.783, 3.767, 21.419], [7.013, 7.36, 18.658], [8.416, 7.269, 22.893], [8.416, 0.268, 22.891], [4.248, 3.746, 19.334], [8.172, 9.058, 18.889], [4.534, 0.27, 21.415], [2.92, 8.614, 15.272], [5.645, 9.02, 21.127], [9.416, 0.331, 19.252], [8.367, 5.521, 20.933], [9.432, 5.648, 17.176], [9.261, 2.49, 17.164], [9.759, 0.307, 15.534], [8.191, 2.011, 15.286], [4.48, 9.503, 14.29], [1.798, 10.366, 12.243], [4.455, 1.519, 14.625], [8.409, 9.206, 15.512], [1.538, 5.642, 17.266], [6.707, 2.208, 16.979], [1.728, 0.025, 18.792], [5.486, 3.675, 17.693], [2.841, 5.314, 15.457], [5.375, 0.429, 16.498], [8.666, 4.317, 14.558], [5.978, 8.154, 12.47], [7.736, 4.053, 12.872], [6.763, 5.32, 17.035], [1.435, 3.772, 15.569], [1.597, 8.573, 16.953], [8.155, 5.961, 15.575]]}, "structure_after_r2SCAN": {"cell_angstrom": [10.5, 10.5, 28.0], "elements": "Si Si O O Si O Si O O O O O Si O O O Si O O O O Si O O Si O O O O O Si O O O O O O Si O O Si O O O Si O O O O O O Si O Si O O O Si O Si Si O Si Si Si Si Si O Si O Si O O O O Hf O Hf O O Hf O O Hf Hf Hf O Hf Hf O Hf O O O O O O O O Hf Hf O O O Hf Hf O Hf O O O O O Hf O O Hf Hf O O O Hf O O O O O Hf O O O Hf Hf O O O O Hf Hf Hf O O O O O O Y O Sc O Sc O O O Sc Sc Y O O Sc O O O Sc", "tags": "11101100101010010100111100111001100011101110011100100000011110100000011022212222111112112111122221212221221222112112221111211121112221221121212111111111111111111111", "positions_angstrom": [[10.168, 6.349, 11.062], [1.912, 5.4, 9.775], [9.702, 7.304, 9.807], [8.092, 8.083, 7.521], [0.308, 3.169, 8.72], [6.711, 5.867, 13.121], [3.524, 4.917, 7.547], [3.116, 3.634, 6.602], [1.628, 9.601, 10.116], [4.098, 6.416, 5.055], [4.655, 2.747, 11.781], [0.769, 2.7, 5.626], [0.319, 7.672, 13.728], [2.774, 8.664, 6.025], [2.64, 6.227, 7.188], [7.891, 1.457, 9.268], [5.498, 5.743, 5.687], [0.803, 4.723, 8.76], [1.29, 6.825, 5.099], [4.812, 10.078, 5.619], [4.181, 8.709, 9.91], [4.779, 2.858, 13.438], [0.94, 5.312, 11.1], [3.33, 0.787, 10.464], [6.309, 0.128, 5.813], [5.06, 5.32, 7.194], [3.369, 8.815, 12.207], [2.365, 6.942, 10.056], [3.271, 4.694, 9.158], [6.863, 2.955, 7.256], [2.055, 2.389, 6.582], [5.384, 1.83, 9.377], [9.464, 7.523, 14.594], [10.346, 6.828, 7.44], [1.585, 2.335, 8.14], [8.13, 5.674, 8.534], [8.378, 2.208, 11.997], [4.96, 9.463, 12.673], [5.406, 0.24, 11.772], [6.619, 6.899, 5.631], [8.484, 2.416, 10.426], [10.075, 2.698, 10.073], [4.356, 6.504, 11.679], [3.594, 10.123, 8.054], [2.75, 7.057, 5.794], [6.57, 6.337, 10.537], [6.326, 3.119, 13.75], [1.04, 9.132, 13.627], [6.418, 1.572, 5.054], [9.166, 7.465, 5.199], [7.406, 3.73, 10.21], [3.431, 10.082, 6.448], [10.021, 4.987, 5.689], [7.791, 7.989, 5.914], [2.642, 0.963, 6.084], [6.151, 4.342, 5.08], [6.517, 0.387, 7.398], [3.506, 7.671, 10.944], [10.349, 7.397, 12.214], [3.088, 9.919, 9.558], [4.767, 1.446, 10.849], [9.66, 3.036, 7.609], [7.672, 5.301, 10.029], [9.029, 7.041, 8.36], [10.364, 6.546, 5.829], [6.956, 3.012, 5.623], [6.589, 1.735, 8.284], [8.534, 3.008, 5.227], [9.867, 3.431, 6.034], [8.864, 5.38, 11.204], [5.95, 6.729, 12.018], [7.341, 9.453, 5.361], [5.795, 7.183, 22.515], [8.188, 8.932, 20.508], [2.988, 0.182, 22.463], [2.398, 2.037, 14.874], [5.466, 1.932, 20.704], [9.604, 0.179, 20.993], [5.795, 0.183, 22.516], [2.938, 8.933, 20.506], [0.155, 7.133, 17.385], [9.428, 8.843, 16.964], [1.757, 1.436, 13.064], [2.683, 1.812, 18.385], [0.203, 3.713, 17.026], [6.939, 8.932, 22.093], [1.595, 7.22, 18.773], [0.491, 10.423, 16.591], [4.353, 7.182, 20.989], [4.153, 8.865, 16.736], [2.897, 8.926, 18.408], [1.157, 1.854, 16.797], [6.843, 3.631, 18.655], [5.466, 5.432, 20.703], [2.937, 1.933, 20.506], [0.546, 0.179, 22.519], [2.937, 5.436, 20.506], [6.887, 7.717, 15.641], [8.236, 3.683, 22.467], [7.922, 5.353, 18.41], [1.691, 5.429, 22.094], [5.795, 3.683, 22.517], [0.216, 8.931, 20.706], [1.58, 6.826, 14.268], [6.94, 5.432, 22.094], [1.691, 1.93, 22.093], [9.343, 7.12, 18.915], [6.94, 1.931, 22.094], [0.545, 3.68, 22.521], [2.986, 3.682, 22.462], [3.682, 3.902, 14.017], [6.918, -0.11, 17.718], [8.187, 1.933, 20.509], [5.298, 6.992, 16.809], [6.977, 0.084, 14.695], [2.987, 7.183, 22.465], [9.603, 7.18, 20.994], [4.354, 3.683, 20.989], [4.021, 6.939, 15.077], [1.59, 3.639, 18.502], [9.41, 3.843, 18.816], [2.751, 5.381, 18.458], [0.215, 5.43, 20.707], [2.269, 0.065, 15.479], [3.796, 2.144, 16.714], [4.157, 7.102, 18.713], [0.215, 1.93, 20.708], [7.924, 1.868, 18.251], [4.001, 5.21, 16.84], [4.04, 0.193, 18.837], [0.547, 7.18, 22.518], [1.692, 8.929, 22.092], [9.603, 3.68, 20.994], [6.852, 7.258, 18.294], [8.236, 7.182, 22.468], [8.236, 0.181, 22.466], [4.076, 3.648, 18.901], [8.032, 8.957, 18.473], [4.355, 0.184, 20.99], [2.872, 8.574, 14.947], [5.466, 8.933, 20.703], [9.216, 0.258, 18.848], [8.187, 5.434, 20.508], [9.27, 5.584, 16.788], [9.126, 2.4, 16.753], [9.628, 0.253, 15.143], [8.1, 1.937, 14.862], [4.548, 9.54, 14.204], [1.637, 10.347, 12.086], [4.324, 1.526, 14.21], [8.244, 9.203, 15.188], [1.38, 5.582, 16.864], [6.571, 2.132, 16.568], [1.558, -0.035, 18.391], [5.339, 3.608, 17.26], [2.697, 5.291, 15.13], [5.256, 0.356, 16.092], [8.664, 4.237, 14.315], [6.059, 8.32, 12.326], [7.714, 4.082, 12.706], [6.598, 5.266, 16.615], [1.297, 3.733, 15.189], [1.491, 8.506, 16.556], [7.947, 5.951, 15.188]]}, "run_times": ["melt and quench of 2 cells with the learned potential PET-MAD, 64 runs (164 atoms): 3,015 to 5,520 s each on 4 vCPUs (AMD EPYC, Intel Xeon).", "r²SCAN relaxation, 128 runs (164 atoms): 101 to 997 s each on 16 vCPUs (AMD EPYC, Intel Xeon).", "HSE06 single point, 4 runs (164 atoms): 421 to 898 s each on 16 vCPUs (AMD EPYC, Intel Xeon)."]}